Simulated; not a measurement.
{"formula": "NdPt", "space_group": "Pnma", "property": "orbital make-up of the electronic states", "method": {"name": "r²SCAN, with Löwdin's projections of the states", "program": "our DFT code", "known_error": "In our tests on 61 crystals, our DFT code and VASP agreed within 0.05 eV on a centre and 1 point on a share nine times in ten, but another choice of orbitals often changes a share by 10 to 60% of itself, and typically moves a centre by 0.1 eV, or by 0.3 for an early metal's d and 0.7 for a metal's p."}, "notes": ["Our DFT code projects the states on free atoms' orbitals, made orthogonal by Löwdin's method, and our own script averages over energy, so counts and shares are approximate.", "A shell's centre is the mean energy of the middle 80% of its filled states, over all its element's atoms, and its marks are the means around their 10% and 90% points. Its count includes its share of the bonds, so a formally empty shell has one too.", "Energies are from the Fermi level, and states are counted down to −12 eV, or −17 for Nd 5d. A shell may have gaps between its marks, so its centre is a mean and needn't be a level. Weight in a distant band can pull a mark far out, and the centre too.", "Densities of states are of both spins, and are converged to about 5%, except beside narrow peaks and in dips. Those at the Fermi level are averaged over about 0.1 eV, so beside a steep edge they take in its tail.", "The rest of the states lies in shells that aren't named, such as most elements' outer s, or in no orbital, as between the atoms. Most metals' empty p shells aren't projected on, so their neighbours' counts and shares take in part of that weight.", "The d shell of Nd is wide enough to take in part of the neighbours' states, so its weight in the filled states and at the Fermi level can be too high.", "These states are calculated without spin–orbit coupling, which would split Pt 5d.", "The remaining notes are on the crystal's structure and ground state.", "Nd is calculated as trivalent, with its 4f electrons held in the core, so their moment and levels are left out. Its PAW file is pslibrary's, regenerated with an added f projector that was set by agreement with VASP.", "The ground state's values with spin–orbit coupling are our DFT code's without it, plus the changes that VASP finds in r²SCAN, since our DFT code can't add it with our PAW files that hold 4f electrons in the core."], "values": {"filled_shells": {"Nd 5d": {"electrons_per_atom": 2.1, "centre_eV": -2.67, "lower_mark_eV": -4.8, "upper_mark_eV": -0.3}, "Pt 5d": {"electrons_per_atom": 9.0, "centre_eV": -3.3, "lower_mark_eV": -4.4, "upper_mark_eV": -2.2}}, "states_at_the_fermi_level_per_eV_per_atom": 0.53, "mean_states_per_eV_per_atom_in_ranges_from_the_fermi_level": {"−1.5 to 0 eV": 0.33, "−0.3 to 0 eV": 0.47, "0 to 0.3 eV": 0.61, "0 to 1.5 eV": 0.73}, "shares_at_the_fermi_level_percent": {"Nd 5d": 65, "Pt 5d": 10, "the rest": 25}, "states_at_the_fermi_level_per_eV_per_atom_of_its_element": {"Nd 5d": 0.69, "Pt 5d": 0.11}}, "structure": {"cell": {"a": 7.36, "b": 4.58, "c": 5.708}, "sites": [["Nd", "4c", 0.1828, 0.25, 0.1392], ["Pt", "4c", 0.0444, 0.25, 0.6527]], "relaxed_in": "r²SCAN", "starting_structure": "a calculated one from the Materials Project"}, "ground_state": {"method": "r²SCAN", "program": "our DFT code", "energy_above_hull_meV_per_atom": 0, "magnetic_order_without_4f_moments": "none"}, "notes_on_the_results": {"notes": ["Within 1.5 eV of the Fermi level the density of states, per eV and atom and averaged over about 0.1 eV, is highest (0.90) at +1.05 eV. Within 1.5 eV of the Fermi level it is lowest (0.019) at −1.40 eV."]}, "run_times": {"this_property": ["Our DFT code, r²SCAN single point with density of states (8 atoms, 240 k-points, 1,512-point k-mesh for the density of states): 21 s on 16 vCPUs (AMD EPYC)."]}}